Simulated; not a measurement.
{"formula": "La2NbO5", "space_group": "Pnma", "property": "relaxed structure and formation energy", "method": {"name": "r²SCAN", "program": "dft", "known_error": "On oxides and halides in our tests, it missed measured formation enthalpies by 0.07 eV per atom and volumes by 1% on average. Its competing phases and elements may have used any of our builds. Put on one zero, their energies agreed within 0.13 meV per atom in nine of ten, but about one magnetic run in fifty ended in another state."}, "notes": ["DFT took every step of the relaxation. No distortion of lower symmetry was looked for, except any that an order of spins or orbitals brings, so the crystal may be unstable against one.", "The hull is built from a list of measured and predicted phases of these elements, in the same method. Most of those were relaxed by a learned potential and then loosely by DFT, which in a few left the potential's cell as it was.", "In our tests the cohesive energies of 22 transition metals missed by 0.4 eV per atom on average, and a compound carries its elements' errors in proportion.", "A label such as La1 counts that element's sites, in the structure's order.", "The formation energy is relative to double hcp La, bcc Nb and O₂ molecules.", "Our list of phases has no other structure of this formula, so none was compared.", "Without a U, r²SCAN can turn an insulating oxide or halide with moments into a metal.", "r²SCAN can give a metal moments that are too large, or that the real one lacks, and can choose the wrong order."], "caution": "Some of these results are doubtful; see the notes after them.", "structure": {"cell": {"a": 11.217, "b": 3.98, "c": 11.443}, "sites": [["La", "4c", 0.0984, 0.25, 0.2218], ["La", "4c", 0.1278, 0.25, 0.5717], ["Nb", "4c", 0.1832, 0.25, 0.881], ["O", "4c", 0.0397, 0.25, 0.7915], ["O", "4c", 0.2333, 0.25, 0.0442], ["O", "4c", 0.2633, 0.25, 0.3826], ["O", "4c", 0.2818, 0.25, 0.7382], ["O", "4c", 0.4969, 0.25, 0.0964]], "relaxed_in": "r²SCAN", "before_relaxation": {"source": "a calculated one from the Alexandria database", "space_group": "Pnma", "cell": {"a": 11.261, "b": 3.992, "c": 11.562}, "sites": [["La", "4c", 0.1007, 0.25, 0.2241], ["La", "4c", 0.1278, 0.25, 0.5715], ["Nb", "4c", 0.1817, 0.25, 0.8822], ["O", "4c", 0.0355, 0.25, 0.794], ["O", "4c", 0.2318, 0.25, 0.0469], ["O", "4c", 0.2616, 0.25, 0.3847], ["O", "4c", 0.2795, 0.25, 0.7373], ["O", "4c", 0.4964, 0.25, 0.096]]}}, "values": {"formation_energy_eV_per_atom": -3.38, "energy_above_hull_meV_per_atom": 91, "cohesive_energy_eV_per_atom": 6.94, "band_gap_eV": 0.0, "states_at_fermi_level_per_eV_per_atom": 0.17, "unenhanced_sommerfeld_coefficient_mJ_per_K2_per_mol_of_atoms": 0.39, "density_g_per_cm3": 5.86, "volume_Å3_per_atom": 15.96, "magnetic_order": "ferromagnetic", "kind_of_order_is_decided_in_this_method": false, "net_moment_μB_per_formula_unit": 1.0, "dimensions_of_bonding": 3, "is_polar": false, "nearest_neighbours_Å": {"Nb–O": 1.91, "La–O": 2.37}, "neighbours": {"La1": "7 O at 2.37 to 2.61 Å", "La2": "8 O at 2.42 to 2.70 Å [LaO₈ cube]", "Nb": "5 O at 1.91 to 2.08 Å", "O1, O2 and O4": "1 Nb at 1.91 to 1.97 Å and 3 La at 2.41 to 2.70 Å", "O3": "2 Nb at 2.08 Å (146° apart) and 2 La at 2.61 and 2.64 Å", "O5": "4 La (1 at 2.37, 1 at 2.42 and 2 at 2.45 Å)"}, "shortest_distances_of_other_pairs_Å": {"La–Nb": 3.59, "La–La": 3.86, "Nb–Nb": 3.98}, "lowest_mixture_of_other_formulas": [{"formula": "La3NbO7", "space_group": "Pnma", "share_of_atoms": 0.875, "formation_energy_eV_per_atom": -3.578, "structure_is_from": "the Materials Project"}, {"formula": "LaNb3O6", "space_group": "P-62m", "share_of_atoms": 0.114, "formation_energy_eV_per_atom": -2.992, "structure_is_from": "our own calculations"}, {"formula": "Nb", "share_of_atoms": 0.011}], "energy_above_that_mixture_meV_per_atom": 91}, "notes_on_the_results": {"notes": ["The states at the Fermi level are averaged over about 0.1 eV. Its bands overlap so little that this average may be what gives it most of them, so they and the Sommerfeld coefficient are only rough.", "Through its 7 O, La1 shares edges with 7 La and 2 Nb, and corners with 3 Nb. Through its 8 O, La2 shares edges with 9 La and 3 Nb. Through its 5 O, Nb shares edges with 5 La, and corners with 3 La and 2 Nb (Nb–O–Nb 146°).", "Started from a learned potential's guess instead, DFT ends with 4 of the 32 atoms over 0.15 Å from the places that are given, by up to 0.42 Å for O, in a cell that is strained by up to 2%, and with other spins. That is 64 meV higher for all 32 atoms together, though on another k-mesh.", "The magnetic order is undecided, since the lowest states are too close to rank with confidence.", "Any gap is under 0.05 eV, as the valence and conduction bands touch or nearly do."]}, "run_times": {"relaxation_and_ground_state": ["The learned potential PET-MAD, first guess at the structure, which DFT may not use (32 atoms): 13 s on 4 vCPUs (Intel Xeon).", "r²SCAN single point, 18 runs: from 23 s (32 atoms, 32 k-points, light settings) to 3.8 min (32 atoms, 84 k-points, spin-polarised) on 4 vCPUs, summing to 25 min.", "r²SCAN single point, 10 runs (spin-polarised): from 9 s (32 atoms, 32 k-points, light settings) to 90 s (128 atoms, 20 k-points, light settings) on 16 vCPUs, summing to 4.5 min.", "r²SCAN single point, 7 runs (spin-polarised): from 3 s (64 atoms, 16 k-points, light settings) to 4 s (64 atoms, 24 k-points, light settings) on one H100 GPU, summing to 25 s.", "r²SCAN relaxation, 7 runs (spin-polarised): from 76 s (64 atoms, 24 k-points, 4 steps) to 5.1 min (64 atoms, 40 k-points, 8 steps) on 16 vCPUs, summing to 16 min.", "r²SCAN relaxation, 2 runs (32 atoms): 4.3 min (32 k-points, spin-polarised, 5 steps) and 4.7 min (84 k-points, 8 steps) on 4 vCPUs.", "r²SCAN single point with band energies, 2 runs (32 atoms, 162 k-points, spin-polarised): 5 s (bands at 28 k-points) and 5 s (bands at 89 k-points) on one H100 GPU.", "r²SCAN single point with band energies, 2 runs (32 atoms, 162 k-points, spin-polarised): 40 s (bands at 11 k-points) and 1.9 min (bands at 15 k-points) on 16 vCPUs.", "Together these used 8.5 vCPU-hours and 35 s of an H100."]}}